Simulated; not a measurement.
{"formula": "Pb3ZrTi2O9", "space_group": "Cm", "property": "relaxed structure and formation energy", "method": {"name": "r²SCAN", "program": "dft", "known_error": "On oxides and halides in our tests, it missed measured formation enthalpies by 0.07 eV per atom and volumes by 1% on average. Its competing phases and elements may have used any of our builds. Put on one zero, their energies agreed within 0.13 meV per atom in nine of ten, but about one magnetic run in fifty ended in another state."}, "notes": ["The values with spin–orbit coupling rest on a further run, with no atom moved. All the others leave it out. In our tests on four compounds of Pb, formation energies lay 0.12 eV per atom below measured enthalpies on average without the coupling, and 0.03 below with it.", "The hull is built from a list of measured and predicted phases of these elements, in the same method. Most of those were relaxed by a learned potential and then loosely by DFT, which in a few left the potential's cell as it was.", "In our tests the cohesive energies of 22 transition metals missed by 0.4 eV per atom on average, and a compound carries its elements' errors in proportion.", "Without spin–orbit coupling, which lowers free atoms of Tl, Pb, Bi and Po, the cohesive energy is too high.", "A label such as Pb1 counts that element's sites, in the structure's order.", "The formation energy is relative to fcc Pb, ω-Zr (lower in r²SCAN than its usual form), ω-Ti (lower in r²SCAN than its usual form) and O₂ molecules.", "The gap in r²SCAN is typically 20 to 30% too narrow, by our tests."], "values": {"formation_energy_eV_per_atom": -2.59, "energy_above_hull_meV_per_atom": 20, "cohesive_energy_eV_per_atom": 5.86, "band_gap_eV": 2.49, "gap_is_direct": false, "least_direct_gap_eV": 3.07, "density_g_per_cm3": 7.83, "volume_Å3_per_atom": 13.47, "magnetic_order": "none", "formation_energy_with_spin_orbit_eV_per_atom": -2.526, "band_gap_with_spin_orbit_eV": 2.46, "least_direct_gap_with_spin_orbit_eV": 3.04, "dimensions_of_bonding": 3, "is_polar": true, "nearest_neighbours_Å": {"Ti–O": 1.77, "Zr–O": 1.94, "Pb–O": 2.44}, "neighbours": {"Pb1": "8 O (4 at 2.48 to 2.51 and 4 at 2.84 to 2.95 Å) [4 more O at 3.41 Å]", "Pb2": "7 O at 2.44 to 2.85 Å [1 more O at 3.12 Å]", "Pb3": "8 O at 2.46 to 2.94 Å [2 more O at 3.33 Å]", "Zr": "6 O (1 at 1.94, 4 at 2.09 and 1 at 2.44 Å) [ZrO₆ octahedron, uneven bonds, angles 79 to 102°]", "Ti1": "5 O (1 at 1.77, 2 at 1.96 and 2 at 1.98 Å) [TiO₅ square pyramid; 1 more O at 2.65 Å]", "Ti2": "6 O (5 at 1.77 to 2.05 and 1 at 2.30 Å) [TiO₆ octahedron, uneven bonds, angles 79 to 101°]", "O1": "1 Ti at 1.77 Å and 4 Pb (1 at 2.68, 1 at 2.84 and 2 at 2.88 Å)", "O2": "1 Zr at 1.94 Å, 1 Ti at 2.30 Å (Zr–O–Ti 173°) and 3 Pb (1 at 2.60 and 2 at 2.84 Å)", "O3": "1 Ti at 1.77 Å, 1 Zr at 2.44 Å (Ti–O–Zr 180°) and 4 Pb (2 at 2.85, 1 at 2.94 and 1 at 2.95 Å)", "O4 and O5": "1 Ti at 1.93 to 1.98 Å, 1 Zr at 2.09 Å (Ti–O–Zr 158 to 159°) and 2 Pb at 2.44 to 2.64 Å", "O6": "2 Ti at 1.96 and 2.05 Å (159° apart) and 2 Pb at 2.46 and 2.48 Å"}, "shortest_distances_of_other_pairs_Å": {"Pb–Ti": 3.29, "Pb–Zr": 3.41, "Pb–Pb": 3.83, "Ti–Ti": 3.95, "Zr–Ti": 3.96}, "lowest_mixture_of_other_formulas": [{"formula": "PbTiO3", "space_group": "P4mm", "share_of_atoms": 0.667, "formation_energy_eV_per_atom": -2.544, "structure_is_from": "the Materials Project"}, {"formula": "ZrO2", "space_group": "P2_1/c", "share_of_atoms": 0.2, "formation_energy_eV_per_atom": -3.742, "structure_is_from": "the Materials Project"}, {"formula": "PbO", "space_group": "P4/nmm", "share_of_atoms": 0.133, "formation_energy_eV_per_atom": -1.248, "structure_is_from": "the Materials Project"}], "energy_above_that_mixture_meV_per_atom": 20}, "structure": {"cell": {"a": 10.276, "b": 5.604, "c": 7.035, "beta": 94.12}, "sites": [["Pb", "2a", 0, 0, 0], ["Pb", "2a", 0.3231, 0, 0.6337], ["Pb", "2a", 0.6577, 0, 0.3081], ["Zr", "2a", 0.6818, 0, 0.8039], ["Ti", "2a", 0.0066, 0, 0.4733], ["Ti", "2a", 0.3522, 0, 0.1323], ["O", "2a", 0.2168, 0, 0.275], ["O", "2a", 0.5385, 0, 0.9697], ["O", "2a", 0.8699, 0, 0.6121], ["O", "4b", 0.1232, 0.2377, 0.6052], ["O", "4b", 0.2997, 0.2449, 0.9496], ["O", "4b", 0.4615, 0.2527, 0.2828]], "relaxed_in": "r²SCAN", "before_relaxation": {"source": "a calculated one from the Alexandria database", "space_group": "Cm", "cell": {"a": 10.77, "b": 5.59, "c": 7.221, "beta": 98.06}, "sites": [["Pb", "2a", 0, 0, 0], ["Pb", "2a", 0.3257, 0, 0.6495], ["Pb", "2a", 0.6579, 0, 0.315], ["Zr", "2a", 0.6816, 0, 0.8055], ["Ti", "2a", 0.008, 0, 0.4719], ["Ti", "2a", 0.3544, 0, 0.1356], ["O", "2a", 0.2248, 0, 0.2583], ["O", "2a", 0.5473, 0, 0.9591], ["O", "2a", 0.8801, 0, 0.6007], ["O", "4b", 0.1283, 0.2389, 0.5976], ["O", "4b", 0.3064, 0.2431, 0.9397], ["O", "4b", 0.4658, 0.2528, 0.2751]]}}, "notes_on_the_results": {"notes": ["DFT reaches this structure both by itself and after a learned potential has taken the relaxation's first steps. No distortion of lower symmetry was looked for, except any that an order of spins or orbitals brings, so the crystal may be unstable against one.", "Through its 8 O, Pb1 shares faces with 2 Pb, 1 Zr and 2 Ti, edges with 2 Pb and 1 Ti, and corners with 4 Pb, 2 Zr and 2 Ti. Through its 7 O, Pb2 shares faces with 2 Pb and 2 Zr, edges with 2 Pb and 2 Ti, and corners with 3 Pb and 3 Ti. Through its 8 O, Pb3 shares faces with 4 Pb, 1 Zr and 1 Ti, edges with 2 Ti, and corners with 3 Pb, 1 Zr and 3 Ti. Through its 6 O, Zr shares faces with 4 Pb, and corners with 3 Pb and 6 Ti. Through its 5 O, Ti1 shares edges with 4 Pb, and corners with 4 Pb, 3 Zr and 2 Ti (Ti–O–Ti 159°). Through its 6 O, Ti2 shares faces with 3 Pb, an edge with 1 Pb, and corners with 4 Pb, 3 Zr and 2 Ti (Ti–O–Ti 159°).", "Another structure of this formula, one from the Materials Project in space group Pmm2, lies 2 meV per atom above the crystal, which counts as a tie, and has nearly the same volume.", "No moments survive from a start with parallel spins.", "The band gap is indirect, from the zone-boundary point k = (0.5, 0.5, −0.5) to Γ. The least direct gap lies at the zone-boundary point k = (1, 0, −0.5). Here k is in the reciprocal axes of the conventional cell."]}, "run_times": {"relaxation_and_ground_state": ["The learned potential PET-MAD, first guess at the structure, which DFT may not use (15 atoms): 18 s on 4 vCPUs (AMD EPYC).", "r²SCAN single point, 3 runs (15 atoms): from 7 s (36 k-points) to 26 s (48 k-points, spin-polarised) on 4 vCPUs (AMD EPYC), summing to 59 s.", "r²SCAN single point (15 atoms, 240 k-points): 8 s on 16 vCPUs (AMD EPYC).", "r²SCAN relaxation (15 atoms, 48 k-points, 9 steps): 12 s on 16 vCPUs (AMD EPYC).", "r²SCAN relaxation, 2 runs (15 atoms): 10 s (36 k-points, 2 steps) and 21 s (30 k-points, 9 steps) on 4 vCPUs (AMD EPYC).", "r²SCAN single point with band energies (15 atoms, 48 k-points, bands at 106 k-points): 11 s on 16 vCPUs (AMD EPYC).", "r²SCAN single point with band energies (15 atoms, 48 k-points, bands at 44 k-points): 14 s on 4 vCPUs (AMD EPYC).", "r²SCAN+SOC single point with band energies (15 atoms, 36 k-points, bands at 11 k-points): 14 s on 16 vCPUs (AMD EPYC).", "Together these used 20 vCPU-minutes."]}}